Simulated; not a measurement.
{"formula": "CoFeF4", "space_group": "P2_1/c", "property": "electric field gradients and quadrupole couplings", "method": {"name": "r²SCAN+U (U = 2.3 eV on Co and 2.5 eV on Fe)", "program": "dft", "known_error": "In our tests on 74 crystals, none a known magnet or with a U, 83 quadrupole couplings lay typically 10% from the measured ones, but small ones can be far off, and in four salts with nearly degenerate d orbitals Fe's Mössbauer splittings were mostly 1.6 to 3 times too large."}, "notes": ["The gradients are for atoms at rest. Vzz is the tensor's principal value of largest size. A coupling is the size of eQVzz/h, for the isotope's tabulated quadrupole moment Q (Stone, IAEA, INDC(NDS)-0833, 2021). A site's number counts its element's sites in the structure's order.", "The gradients are those of the magnetic state, whose order, uneven filling of the orbitals or slight distortion can give a site a gradient or an asymmetry that the structure's symmetry forbids. Where it makes a site's atoms differ, the largest is given. An NQR line leaves out the hyperfine field of that order, which would split it.", "The remaining notes are on the crystal's structure and ground state.", "In our tests on five chlorides and bromides, the gap in r²SCAN with a U was up to 1.5 eV too narrow. We have tested no fluoride, whose gap may be several eV too narrow.", "r²SCAN+U can choose the wrong magnetic order, or give one to a crystal that really has none."], "caution": "The crystal's structure or ground state is in some doubt; see the notes after the results.", "structure": {"cell": {"a": 5.72, "b": 4.688, "c": 5.713, "beta": 110.66}, "sites": [["Co", "2a", 0, 0, 0], ["Fe", "2d", 0.5, 0, 0.5], ["F", "4e", 0.1479, 0.2001, 0.3403], ["F", "4e", 0.3452, 0.6956, 0.643]], "relaxed_in": "r²SCAN+U (U = 2.3 eV on Co and 2.5 eV on Fe)", "starting_structure": "a calculated one from the Alexandria database"}, "values": {"sites": {"Co": {"Vzz_1e21_V_per_m2": -9.65, "asymmetry": 0.23, "Vzz_axis": "at 90° to its shortest bond (to F)", "isotope": "59Co", "quadrupole_coupling_size_MHz": 98.0, "highest_NQR_line_MHz": 20.9}, "Fe": {"Vzz_1e21_V_per_m2": 16.6, "asymmetry": 0.29}, "F1": {"Vzz_1e21_V_per_m2": -6.41, "asymmetry": 0.62}, "F2": {"Vzz_1e21_V_per_m2": -6.63, "asymmetry": 0.5}}}, "ground_state": {"method": "r²SCAN+U", "program": "dft", "energy_above_hull_meV_per_atom": 1, "magnetic_order": "antiferromagnetic"}, "notes_on_the_results": {"notes": ["By Löwdin's projections, Co's d orbitals hold 7.18 electrons, and dxy + dx²−y² − (dxz + dyz)/2 − dz² is −0.33, with z along the axis of Vzz. These counts move charge from anions to cations, so they compare only between sites with like neighbours, and to about 0.03 electron. A positive imbalance makes Vzz more positive, but uneven p orbitals, which aren't counted, often outweigh it.", "The remaining notes are on the crystal's structure and ground state.", "The electrons with a U may settle in several states, and this is the lowest that a search found in this cell."]}, "run_times": {"this_property": ["r²SCAN+U single point with electric field gradients (12 atoms, 256 k-points, spin-polarised): 33 s on 16 vCPUs (AMD EPYC).", "r²SCAN+U single point (12 atoms, 256 k-points, spin-polarised): 41 s on 16 vCPUs (AMD EPYC).", "Together these used 20 vCPU-minutes."]}}